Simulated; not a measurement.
{"formula": "BaCa2Au3", "space_group": "Cmmm", "property": "Bader charges", "method": {"name": "r²SCAN, with Bader's analysis of the density", "program": "our DFT code", "known_error": "In our tests on over 100 crystals, our DFT code's and VASP's mean charges of an element differed by 0.01 e in the median, and by about 0.3 e at most, in perchlorates, where our DFT code's match a calculation with all the electrons."}, "notes": ["A Bader charge is not an oxidation state: in a salt it's usually smaller, and in an alloy it also counts how the atoms share the space.", "Our own script averages the atoms' charges, and gives any maximum of the density on a bond between two like atoms of a non-metal or metalloid to those atoms.", "Electrons between the atoms, as in an electride, count as an atom's unless the density has a maximum there.", "The values leave out spin–orbit coupling."], "structure": {"cell": {"a": 5.32, "b": 15.85, "c": 3.72}, "sites": [["Ba", "2a", 0, 0, 0], ["Ca", "4i", 0, 0.3316, 0], ["Au", "2c", 0.5, 0, 0.5], ["Au", "4j", 0, 0.181, 0.5]], "relaxed_in": "r²SCAN", "starting_structure": "a calculated one from the Alexandria database"}, "values": {"mean_charges_e": {"Ba": 1.18, "Ca": 1.4, "Au": -1.33}, "mean_basin_volumes_Å3": {"Ba": 25.3, "Ca": 14.4, "Au": 34.2}}, "ground_state": {"method": "r²SCAN", "program": "our DFT code", "energy_above_hull_meV_per_atom": 67, "magnetic_order": "none"}, "run_times": {"this_property": ["Our DFT code, r²SCAN single point with Bader charges (6 atoms, 560 k-points): 35 s on 4 vCPUs (Intel Xeon)."]}}